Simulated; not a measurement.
{"material": "CoAl(110) on TaN-ended TaN(10−11) (tungsten carbide structure)", "family": "metal films on conducting carbides and nitrides", "design": {"metal": "CoAl(110)", "substrate": "theta-TaN(10-11):TaN"}, "interface": "CoAl(110) on TaN-ended TaN(10−11) (tungsten carbide structure)", "metal_structure": "caesium chloride", "model": "A clean film on a clean face, at 0 K. It is strained to a common cell with at least six of its atoms to a layer, and never to a smaller one or a multiple of that, even where the two lattices match, so it usually meets the face at many different sites. The work of adhesion is the work to part them, or twice the metal's surface energy if that is less. The contact angle follows from it by the Young–Dupré equation.", "method": "r²SCAN+rVV10 with PAW at 450 eV, in the DFT code. The learned potential PET-MAD searched for the face's reconstruction and the film's placing, and DFT relaxed the lowest that it found, with the ceramic's lower half held and the film's outer layers rigid. There is no dipole correction. Each material's crystal and surface energy, and an insulator's band edges, were calculated once beforehand, and aren't among this design's timed runs.", "check_against_measurements": {"summary": "The work of adhesion was compared with published wetting, mostly read at second hand (Samsonov 1980, Xiao 1996, Nicholas 1998, Frage 2002, and others). Nearly all is of liquid drops, whose works were divided by 0.78, the median ratio of the liquids' measured tensions to the calculated surface energies. Only six pairs on these crystals were scored, too few for a verdict. Changes between Ag, Cu, Co and Ni on TiN were 0.89 J/m² off, against 1.68 for predicting none. The one change of substrate was 2.7 J/m² off, against a single doubtful angle for Co on ZrN, so the least change is supported only for a change of metal. On TiN and TiC, Ag, Cu, Co and Sn came out 0.5 to 1.2 J/m² too high. Pairs that reacted in the laboratory or were disputed were left out, though some are allowed here, such as Co on TiC. The angle was not scored, and the height is unchecked. Those six are all on the rock salt structure. Two that were found later, Cu on Mo₂C and Ag on Ti₂SnC, were missed by 0.1 and 0.2 J/m². The second was calculated to wet fully, so its value is just twice silver's surface energy. The other structures are unchecked, as are films of Sb, Bi and compounds.", "properties": {"work of adhesion": {"bar": "missed, with an error in a change of 1.30 J/m² where at most 0.45 was allowed, on 4 independent changes where 8 were needed", "least_change_taken_as_resolved": "1.5 J/m²"}}}, "warnings": ["This face's ending names its highest atoms, or an ionic crystal's highest cation, which needn't make up its whole outer plane.", "The film is perfectly ordered, and none of its elements is let gather at a face. Its contact angle is only formal."], "work_of_adhesion_J_per_m2": 3.32, "work_to_part_J_per_m2": 3.32, "work_to_part_before_sides_relax_J_per_m2": 4.02, "work_to_part_by_PET_MAD_J_per_m2": 2.89, "given_back_as_sides_relax_J_per_m2": {"film": 0.55, "ceramic": 0.15}, "contact_angle_degrees": 76, "metal_surface_energy_J_per_m2": 2.67, "ceramic_surface_energy_mean_of_both_faces_J_per_m2": 3.71, "first_layer_above_highest_ceramic_atom_angstrom": 2.0, "first_layer_to_nearest_ceramic_atom": {"Al–N": {"least_angstrom": 1.97, "mean_angstrom": 2.46, "film_atoms": 4, "film_atoms_near_the_least": 1, "near_means_within_angstrom": 0.35}, "Al–Ta": {"least_angstrom": 2.6, "mean_angstrom": 2.77, "film_atoms": 4, "film_atoms_near_the_least": 3, "near_means_within_angstrom": 0.35}, "Co–N": {"least_angstrom": 1.98, "mean_angstrom": 2.38, "film_atoms": 4, "film_atoms_near_the_least": 2, "near_means_within_angstrom": 0.35}, "Co–Ta": {"least_angstrom": 2.41, "mean_angstrom": 2.63, "film_atoms": 4, "film_atoms_near_the_least": 3, "near_means_within_angstrom": 0.35}}, "in_the_top_angstrom_of_a_cell_of_the_bare_face": "1 N and 1 Ta", "area_angstrom2": 45.0, "film_principal_strains": [0.0357, -0.033], "angle_as_laid_between_film_shortest_in_plane_bond_and_face_shortest_repeat_degrees": 11.4, "k_mesh": [5, 3, 1], "crystals": ["TaN is indexed in P-6m2, with a = 2.930 Å, c = 2.880 Å, as DFT relaxed it. It started from the Crystallography Open Database's entry 1538016, which PET-MAD relaxed first.", "CoAl is indexed in Pm-3m, with a = 2.818 Å, as DFT relaxed it. It started from the Materials Project's entry mp-284, which PET-MAD relaxed first."], "structure_relaxed_by_PET_MAD": {"cell_angstrom": [[5.153, -2.737, 0.0], [6.127, 5.474, 0.0], [0.0, 0.0, 26.867]], "elements": ["N", "N", "N", "N", "Ta", "Ta", "Ta", "Ta", "N", "N", "N", "N", "Ta", "Ta", "Ta", "Ta", "N", "N", "N", "N", "Ta", "Ta", "Ta", "Ta", "N", "N", "N", "N", "Ta", "Ta", "Ta", "Ta", "N", "N", "N", "N", "Ta", "Ta", "Ta", "Ta", "Al", "Al", "Al", "Al", "Co", "Co", "Co", "Co", "Al", "Al", "Al", "Al", "Co", "Co", "Co", "Co", "Al", "Al", "Al", "Al", "Co", "Co", "Co", "Co", "Al", "Al", "Al", "Al", "Co", "Co", "Co", "Co"], "positions_angstrom": [[1.035, 0.387, 13.304], [5.122, 0.403, 13.344], [4.025, 3.136, 13.318], [8.206, 3.085, 13.248], [3.108, 1.233, 13.084], [7.241, 1.19, 13.095], [6.251, 3.929, 13.11], [4.178, -1.533, 13.227], [7.25, -0.365, 11.493], [6.209, 2.37, 11.502], [10.341, 2.368, 11.526], [3.149, -0.364, 11.508], [1.109, 0.424, 11.185], [5.202, 0.425, 11.205], [4.174, 3.162, 11.199], [8.291, 3.162, 11.181], [5.246, -1.132, 9.597], [4.206, 1.608, 9.596], [8.32, 1.604, 9.596], [7.268, 4.344, 9.59], [7.313, -0.345, 9.279], [6.268, 2.392, 9.279], [10.376, 2.392, 9.279], [3.204, -0.345, 9.279], [2.211, 0.843, 7.664], [6.319, 0.843, 7.664], [5.274, 3.58, 7.664], [9.383, 3.58, 7.664], [5.299, -1.114, 7.373], [4.254, 1.623, 7.373], [8.363, 1.623, 7.373], [7.318, 4.36, 7.373], [0.232, 0.087, 5.837], [4.34, 0.087, 5.837], [3.295, 2.825, 5.837], [7.404, 2.825, 5.837], [2.231, 0.85, 5.5], [6.339, 0.85, 5.5], [5.294, 3.588, 5.5], [9.403, 3.588, 5.5], [13.348, 0.061, 15.22], [10.673, 1.385, 15.598], [12.433, 4.833, 15.22], [15.133, 3.298, 15.538], [8.594, 0.207, 15.264], [11.148, -0.965, 15.355], [12.846, 2.512, 15.188], [10.345, 3.702, 15.642], [7.282, 1.006, 17.318], [9.835, -0.363, 17.398], [11.68, 3.049, 17.426], [14.153, 1.711, 17.413], [9.413, 2.045, 17.439], [12.042, 0.646, 17.394], [13.792, 4.113, 17.38], [16.408, 2.717, 17.416], [13.314, -0.018, 19.374], [10.737, 1.351, 19.374], [12.512, 4.773, 19.374], [15.089, 3.404, 19.374], [8.561, 0.324, 19.374], [11.138, -1.044, 19.374], [12.913, 2.377, 19.374], [10.336, 3.746, 19.374], [7.273, 1.009, 21.366], [9.849, -0.36, 21.366], [11.625, 3.062, 21.366], [14.201, 1.693, 21.366], [9.449, 2.035, 21.366], [12.025, 0.667, 21.366], [13.801, 4.088, 21.366], [16.377, 2.72, 21.366]]}, "structure_relaxed_by_DFT": {"cell_angstrom": [[5.153, -2.737, 0.0], [6.127, 5.474, 0.0], [0.0, 0.0, 26.867]], "elements": ["N", "N", "N", "N", "Ta", "Ta", "Ta", "Ta", "N", "N", "N", "N", "Ta", "Ta", "Ta", "Ta", "N", "N", "N", "N", "Ta", "Ta", "Ta", "Ta", "N", "N", "N", "N", "Ta", "Ta", "Ta", "Ta", "N", "N", "N", "N", "Ta", "Ta", "Ta", "Ta", "Al", "Al", "Al", "Al", "Co", "Co", "Co", "Co", "Al", "Al", "Al", "Al", "Co", "Co", "Co", "Co", "Al", "Al", "Al", "Al", "Co", "Co", "Co", "Co", "Al", "Al", "Al", "Al", "Co", "Co", "Co", "Co"], "positions_angstrom": [[1.025, 0.354, 13.302], [5.112, 0.418, 13.342], [4.015, 3.135, 13.321], [8.202, 3.061, 13.257], [3.129, 1.247, 13.06], [7.236, 1.197, 13.081], [6.252, 3.932, 13.094], [4.216, -1.516, 13.191], [7.254, -0.366, 11.491], [6.221, 2.372, 11.494], [10.348, 2.376, 11.527], [3.155, -0.36, 11.511], [1.112, 0.427, 11.181], [5.203, 0.429, 11.192], [4.176, 3.17, 11.194], [8.293, 3.157, 11.183], [5.256, -1.128, 9.594], [4.21, 1.612, 9.591], [8.323, 1.606, 9.593], [7.276, 4.348, 9.591], [7.313, -0.345, 9.279], [6.268, 2.392, 9.279], [10.376, 2.392, 9.279], [3.204, -0.345, 9.279], [2.211, 0.843, 7.664], [6.319, 0.843, 7.664], [5.274, 3.58, 7.664], [9.383, 3.58, 7.664], [5.299, -1.114, 7.373], [4.254, 1.623, 7.373], [8.363, 1.623, 7.373], [7.318, 4.36, 7.373], [0.232, 0.087, 5.837], [4.34, 0.087, 5.837], [3.295, 2.825, 5.837], [7.404, 2.825, 5.837], [2.231, 0.85, 5.5], [6.339, 0.85, 5.5], [5.294, 3.588, 5.5], [9.403, 3.588, 5.5], [13.304, 0.043, 15.209], [10.644, 1.326, 15.573], [12.426, 4.819, 15.254], [15.092, 3.233, 15.516], [8.582, 0.129, 15.229], [11.084, -0.996, 15.266], [12.785, 2.508, 15.128], [10.351, 3.63, 15.583], [7.247, 0.971, 17.276], [9.807, -0.409, 17.365], [11.645, 3.008, 17.398], [14.137, 1.66, 17.37], [9.377, 1.999, 17.398], [12.016, 0.61, 17.351], [13.758, 4.071, 17.34], [16.372, 2.678, 17.384], [13.285, -0.056, 19.345], [10.708, 1.313, 19.345], [12.484, 4.735, 19.345], [15.06, 3.366, 19.345], [8.532, 0.286, 19.345], [11.109, -1.082, 19.345], [12.884, 2.339, 19.345], [10.308, 3.708, 19.345], [7.244, 0.971, 21.338], [9.821, -0.398, 21.338], [11.596, 3.024, 21.338], [14.172, 1.655, 21.338], [9.42, 1.997, 21.338], [11.997, 0.629, 21.338], [13.772, 4.05, 21.338], [16.349, 2.682, 21.338]]}, "run_times": ["search of a film's placings with PET-MAD (72 atoms): 72 s on 16 vCPUs (AMD EPYC).", "r²SCAN+rVV10 relaxation of a slab, 5 runs (32 to 72 atoms): 39 to 374 s each on 16 vCPUs (AMD EPYC, Intel Xeon)."]}